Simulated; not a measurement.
{"formula": "Ti3AlB4", "space_group": "Pmmm", "property": "relaxed structure and formation energy", "method": {"name": "r²SCAN", "program": "dft", "known_error": "On alloys and other crystals with few anions or none in our tests, it missed measured formation enthalpies by 0.05 eV per atom and volumes by 1.5% on average. Its competing phases and elements may have used any of our builds. Put on one zero, their energies agreed within 0.13 meV per atom in nine of ten, but about one magnetic run in fifty ended in another state."}, "notes": ["A learned potential took the relaxation's first steps, and DFT finished it. No distortion of lower symmetry was looked for, except any that an order of spins or orbitals brings, so the crystal may be unstable against one.", "The hull is built from a list of measured and predicted phases of these elements, in the same method. Most of those were relaxed by a learned potential and then loosely by DFT, which in a few left the potential's cell as it was.", "In our tests the cohesive energies of 22 transition metals missed by 0.4 eV per atom on average, and a compound carries its elements' errors in proportion.", "The states at the Fermi level are averaged over about 0.1 eV.", "A label such as Ti1 counts that element's sites, in the structure's order.", "The formation energy is relative to ω-Ti (lower in r²SCAN than its usual form), fcc Al and α-rhombohedral B.", "Our list of phases has no other structure of this formula, so none was compared."], "structure": {"cell": {"a": 3.03, "b": 3.289, "c": 8.229}, "sites": [["Ti", "1a", 0, 0, 0], ["Ti", "2s", 0.5, 0, 0.3046], ["Al", "1g", 0, 0.5, 0.5], ["B", "2r", 0, 0.5, 0.2152], ["B", "2t", 0.5, 0.5, 0.1079]], "relaxed_in": "r²SCAN", "before_relaxation": {"source": "a calculated one, made by putting other elements into a structure from the Materials Project or the Crystallography Open Database and relaxing it with the learned potential PET-OMat", "space_group": "Pmmm", "cell": {"a": 3.041, "b": 3.285, "c": 8.28}, "sites": [["Ti", "1a", 0, 0, 0], ["Ti", "2s", 0.5, 0, 0.3038], ["Al", "1g", 0, 0.5, 0.5], ["B", "2r", 0, 0.5, 0.2139], ["B", "2t", 0.5, 0.5, 0.1069]]}}, "values": {"formation_energy_eV_per_atom": -0.909, "energy_above_hull_meV_per_atom": 38, "cohesive_energy_eV_per_atom": 6.21, "band_gap_eV": 0.0, "states_at_fermi_level_per_eV_per_atom": 0.35, "unenhanced_sommerfeld_coefficient_mJ_per_K2_per_mol_of_atoms": 0.82, "density_g_per_cm3": 4.33, "volume_Å3_per_atom": 10.25, "magnetic_order": "none", "dimensions_of_bonding": 3, "is_polar": false, "nearest_neighbours_Å": {"B–B": 1.75, "Ti–B": 2.31, "Al–B": 2.34}, "neighbours": {"Ti1": "12 B (8 at 2.41 and 4 at 2.42 Å) and 8 Ti (4 at 2.93, 2 at 3.03 and 2 at 3.29 Å)", "Ti2": "6 B (2 at 2.31 and 4 at 2.35 Å), 4 Al at 2.75 Å and 7 Ti at 2.93 to 3.29 Å", "Al": "2 B at 2.34 Å (180° apart), 8 Ti at 2.75 Å and 2 Al at 3.03 Å", "B1": "2 B at 1.75 Å (120° apart), 1 Al at 2.34 Å and 6 Ti (4 at 2.35 and 2 at 2.42 Å)", "B2": "3 B (2 at 1.75 and 1 at 1.78 Å) and 6 Ti (2 at 2.31 and 4 at 2.41 Å)"}, "lowest_mixture_of_other_formulas": [{"formula": "TiB2", "space_group": "P6/mmm", "share_of_atoms": 0.75, "formation_energy_eV_per_atom": -1.115, "structure_is_from": "the Materials Project"}, {"formula": "TiAl", "space_group": "P4/mmm", "share_of_atoms": 0.25, "formation_energy_eV_per_atom": -0.444, "structure_is_from": "the Materials Project"}], "energy_above_that_mixture_meV_per_atom": 38}, "notes_on_the_results": {"notes": ["The relaxed crystal is itself among the listed phases, one from OQMD.", "No lower state came from starting with parallel or opposed spins."]}, "run_times": {"relaxation_and_ground_state": ["The learned potential PET-MAD, first guess at the structure, which DFT may not use (8 atoms): 13 s on 4 vCPUs (AMD EPYC).", "r²SCAN single point, 9 runs (8 atoms): from 8 s (384 k-points, light settings) to 17 s (384 k-points, spin-polarised, light settings) on 4 vCPUs (AMD EPYC), summing to 1.7 min.", "r²SCAN single point, 4 runs (16 atoms, spin-polarised, light settings): from 6 s (192 k-points) to 10 s (240 k-points) on 16 vCPUs (AMD EPYC), summing to 33 s.", "r²SCAN relaxation (8 atoms, 432 k-points, 5 steps): 6 s on 16 vCPUs (AMD EPYC).", "r²SCAN single point with band energies (8 atoms, 528 k-points, bands at 440 k-points): 7 s on 16 vCPUs (AMD EPYC).", "Together these used 20 vCPU-minutes."]}}